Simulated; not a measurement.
{"formula": "Ho(SeO3)Cl", "space_group": "Pnma", "property": "refractive index and optical absorption", "method": {"name": "r²SCAN by independent particles, moved to HSE06's gap, without excitons, local fields, phonons or spin–orbit coupling", "program": "our DFT code"}, "notes": ["Local fields, which are strong in a molecule or a molecular ion, would lower the index most along its bonds, and can halve the birefringence. The 4f electrons of Ho are held in the core, so every transition from or to them is missing, and the real crystal can absorb light below these onsets.", "The onsets share the error of HSE06's gap. In our tests on 19 crystals other than halides to which it gave over 6 eV, HSE06 missed the measured gap, mostly an edge of absorption, by 0.65 eV on average, and was usually too narrow.", "Coordinates of k are in the reciprocal axes of the conventional cell.", "The remaining notes are on the crystal's structure and ground state.", "Ho is calculated as trivalent, with its 4f electrons held in the core, so their moment and levels are left out. Its PAW file is pslibrary's, regenerated with an added f projector that was set by agreement with VASP.", "The gap in r²SCAN is usually too narrow, but the 4f levels that are left out, above all Pr's and Tb's, can really lie inside a wide gap, and make the real one narrower still."], "values": {"refractive_index_at_long_wavelengths": 1.79, "electronic_permittivity": 3.2, "refractive_index_at_589_nm": 1.82, "refractive_index_at_589_nm_by_polarisation": {"along a": 1.77, "along b": 1.81, "along c": 1.87}, "birefringence_at_long_wavelengths": 0.093, "birefringence_at_589_nm": 0.101, "abbe_number": 42, "onset_of_direct_absorption_at_1_per_μm_eV": 6.11, "onset_above_band_gap_eV": 0.08, "onset_of_direct_absorption_at_10_per_μm_eV": 6.14, "direct_absorption_at_589_nm_per_μm": 0, "efficiency_of_an_ideal_solar_cell_0.5_μm_thick_by_direct_absorption_percent": 0.0}, "structure": {"cell": {"a": 7.267, "b": 6.902, "c": 8.751}, "sites": [["Ho", "4c", 0.1023, 0.25, 0.0386], ["Se", "4c", 0.211, 0.25, 0.6327], ["Cl", "4c", 0.4344, 0.25, 0.1851], ["O", "4c", 0.2502, 0.25, 0.821], ["O", "8d", 0.1402, 0.5725, 0.0692]], "relaxed_in": "r²SCAN", "starting_structure": "a measured one from the Crystallography Open Database"}, "ground_state": {"method": "r²SCAN", "program": "our DFT code", "energy_above_hull_meV_per_atom": 0, "magnetic_order_without_4f_moments": "none"}, "notes_on_the_results": {"notes": ["Every transition is moved up by 1.04 eV, which makes the least direct gap 6.11 eV, as in HSE06. The band gap in HSE06 is 6.03 eV, and without phonons nothing is absorbed between the two.", "The transition across r²SCAN's least direct gap, at a point near k = (0.38, 0.26, 0.08), is weak: its Kane energy 2|p|²/m is 0.57 eV, as a mean over polarisations (0.07 along a, 1.6 along b and 0.01 along c). That is summed over the 2 transitions within about 0.03 eV of the lowest. The first transition at that point whose mean Kane energy is 1 eV or more lies 0.70 eV higher. But absorption is strong just above that gap, so the transition across the least direct gap doesn't describe the edge.", "Some polarisation reaches 1 per μm at 6.11 eV, and at 6.24 eV all of them do, a spread of 0.13 eV. By axis, it is first reached at 6.13 eV along a, 6.11 eV along b and 6.24 eV along c.", "Up to 13 eV, the mean ε₂, smoothed, has 6 peaks, of which the lowest in energy and the most prominent are 3.6 at 7.2 eV, 3.5 at 7.9 eV, 4.5 at 9.0 eV and 4.1 at 12.3 eV."], "on_the_method": {"known_error": "We have no test with 4f electrons held in the core, and in our tests on 54 other crystals with direct gaps over 1.2 eV, it missed the refractive index measured below the gap by 3% on average."}}, "run_times": {"this_property": ["Our DFT code, HSE06 single point with band energies (24 atoms, 3×3×3 k-mesh, bands at 9 k-points): 6.6 min on 16 vCPUs (AMD EPYC).", "Our DFT code, r²SCAN single point with independent-particle optics, 2 runs (24 atoms, 36 k-points): 28 s (1 k-point for the optics, 72 empty bands) and 9.9 min (107 empty bands) on 4 vCPUs (AMD EPYC).", "Together these used 2.4 vCPU-hours."]}}